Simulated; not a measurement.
{"formula": "Nb2AlC", "space_group": "P6_3/mmc", "property": "relaxed structure and ground state", "method": {"name": "SCAN", "program": "VASP 6.6.1", "in_general": "The crystal is relaxed with density functional theory in VASP, a plane-wave PAW code, using SCAN, a meta-GGA functional, with spin. DFT starts from a learned potential's guess (PET-MAD or PET-OMat) where that lies near the starting structure, and from the starting structure too where the guess goes far. A few collinear magnetic orders are tried wherever a moment survives, and the relaxation keeps the starting symmetry unless such an order lowers it. All this is at 0 K, for perfectly ordered crystals, without zero-point energy, spin–orbit coupling, a Hubbard U or long-range dispersion forces. VASP gives the energies, forces and stresses, and our own optimiser moves the atoms and the cell, with the stress corrected for the finite cutoff."}, "structure": {"cell": {"a": 3.101, "c": 13.89}, "sites": [["Nb", "4f", "1/3", "2/3", 0.5896], ["Al", "2c", "1/3", "2/3", 0.25], ["C", "2a", 0, 0, 0]], "relaxed_in": "SCAN", "starting_structure": "a calculated one from the Materials Project", "before_relaxation": {"space_group": "P6_3/mmc", "cell": {"a": 3.123, "c": 13.938}, "sites": [["Nb", "4f", "1/3", "2/3", 0.5897], ["Al", "2c", "1/3", "2/3", 0.25], ["C", "2a", 0, 0, 0]]}}, "values": {"volume_Å3_per_atom": 14.46, "density_g_per_cm3": 6.45, "formation_energy_eV_per_atom": -0.587, "band_gap_eV": 0.0, "magnetic_order": "none"}, "notes_on_the_results": {"notes": ["Relaxed Nb₂AlC: space group P6_3/mmc, 8 atoms in the primitive cell, 14.46 Å³ per atom, 6.45 g/cm³", "Neighbours: Nb has 3 C at 2.18 Å, 3 Al at 2.86 Å and 9 Nb (3 at 3.07 and 6 at 3.10 Å). Al has 6 Nb at 2.86 Å and 6 Al at 3.10 Å [anticuboctahedron]. C has 6 Nb at 2.18 Å [CNb₆ octahedron].", "Formation energy: −0.587 eV per atom, from bcc Nb (space group Im-3m), fcc Al (space group Fm-3m) and graphite (space group P6_3/mmc).", "Magnetism: no moments. No lower state came from starting with parallel spins.", "Band gap (SCAN): none, so it is a metal. The density of states at the Fermi level, averaged over about 0.1 eV, is 0.40 per eV per atom."]}, "run_times": {"this_calculation": ["VASP, SCAN single point, 4 runs (8 atoms): from 74 s (300 k-points, light settings) to 5.5 min (300 k-points, spin-polarised, light settings) on 4 vCPUs, summing to 14 min.", "The learned potential PET-OMat, finite-difference Hessian to precondition DFT's relaxation, 2 runs (8 atoms): 7 to 12 s each on 4 vCPUs.", "VASP, SCAN relaxation (8 atoms, 300 k-points, 4 steps): 8.4 min on 4 vCPUs (AMD EPYC).", "VASP, SCAN relaxation (8 atoms, 507 k-points, 4 steps): 2.9 min on 16 vCPUs (AMD EPYC).", "VASP, SCAN single point with band energies (8 atoms, 507 k-points, bands at 114 k-points): 9.7 min on 4 vCPUs (AMD EPYC).", "Together these used 2.9 vCPU-hours."]}}